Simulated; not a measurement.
{"formula": "Cu3Te2Se", "space_group": "Imm2", "property": "plasma frequency and Fermi velocity", "method": {"name": "r²SCAN", "program": "The DFT code and BoltzTraP2 26.3.1", "known_error": "In our tests on 28 metals, its plasma frequencies missed the measured ones by 13% in the median and were mostly too high, most of all in the magnets Fe and FeSn, at 1.7 and 2.6 times the measured."}, "notes": ["BoltzTraP2 interpolated the bands from 639 irreducible k-points. The sums over the Fermi surface are at 300 K, without spin–orbit coupling. The plasma frequency is Drude's, unscreened. All electrons are taken to have one mean free path λ, which isn't calculated. Correlations that make electrons heavier are left out."], "caution": "The crystal's structure or ground state is in some doubt; see the notes after the results.", "structure": {"cell": {"a": 3.927, "b": 11.968, "c": 5.914}, "sites": [["Cu", "2a", 0, 0, 0], ["Cu", "4d", 0, 0.343, 0.0422], ["Te", "4d", 0, 0.1641, 0.2723], ["Se", "2b", 0, 0.5, 0.2804]], "relaxed_in": "r²SCAN", "starting_structure": "a calculated one from the Alexandria database"}, "values": {"plasma_frequency_eV": 4.85, "rms_fermi_velocity_1e5_m_per_s": 5.41, "resistivity_times_mean_free_path_1e-16_ohm_m2": 12.1, "lowest_plasma_frequency_eV": 4.11, "highest_plasma_frequency_eV": 5.44, "resistivity_times_mean_free_path_along_best_axis_1e-16_ohm_m2": 9.61, "resistivity_times_mean_free_path_along_worst_axis_1e-16_ohm_m2": 15.9}, "ground_state": {"method": "r²SCAN", "program": "dft", "energy_above_hull_meV_per_atom": 28, "magnetic_order": "none"}, "notes_on_the_results": {"notes": ["The plasma frequency is 5.44 eV along a, 4.92 along b and 4.11 along c, with a root mean square of 4.85. On their own k-mesh, these sums have 0.71 states per eV and atom at the Fermi level.", "The resistivity times λ is 9.61 × 10⁻¹⁶ Ω m² along a, 12.3 along b and 15.9 along c, with a harmonic mean of 12.1.", "The remaining notes are on the crystal's structure and ground state.", "Another structure of this formula, one built by analogy with a form of Cu₃Te₂S, in space group Cmcm, lies 22 meV per atom below the crystal."]}, "run_times": {"this_property": ["r²SCAN single point with band energies (6 atoms, 320 k-points, bands at 98 k-points): 27 s on 4 vCPUs (AMD EPYC).", "r²SCAN single point with band energies, 4 runs (6 atoms, 320 k-points): from 17 s (bands at 249 k-points) to 24 s (bands at 639 k-points) on 16 vCPUs (AMD EPYC), summing to 76 s.", "BoltzTraP2, band interpolation and Boltzmann transport, 3 runs (6 atoms, 6 bands): from 8 s (98 irreducible k-points) to 11 s (639 irreducible k-points) on 4 vCPUs (AMD EPYC), summing to 27 s.", "Together these used 24 vCPU-minutes."]}}